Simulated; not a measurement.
{"formula": "Ca2GeSiN4", "space_group": "I-4", "property": "point defect", "of": {"defect": "La on Ca's site", "site": ["Ca", "2a", 0, 0, 0]}, "method": {"name": "HSE06 supercell at one k-point, with the atoms held where r²SCAN left them after a search in PBEsol, and corrected for its size", "program": "VASP 6.6.1, with our DFT code for the band gap and the permittivities, and pydefect 0.10.1 for the correction"}, "notes": ["Where La has a partly filled d or f shell, its levels are less sure, since its structures and spins come from semilocal functionals, and a hybrid too can misplace such a shell.", "This La has its usual valence at a charge of +1, so at −1 and −3 the last electrons may be trapped on the host's atoms beside it. Only the nearest neighbours are listed, so longer bonds may be left out.", "The remaining notes are on the crystal's structure and ground state.", "The gap in r²SCAN is typically 20 to 30% too narrow, by our tests."], "caution": "Some of these results are doubtful; see the notes after them.", "values": {"host_band_gap_eV": 5.01, "stable_charges": [1, -1, -3], "transition_levels": [{"charges": "+1/-1", "above_valence_band_eV": 3.95, "below_conduction_band_eV": 1.06}, {"charges": "-1/-3", "above_valence_band_eV": 4.31, "below_conduction_band_eV": 0.7}]}, "structure": {"cell": {"a": 5.327, "c": 7.068}, "sites": [["Ca", "2a", 0, 0, 0], ["Ca", "2c", 0, 0.5, 0.25], ["Ge", "2b", 0, 0, 0.5], ["Si", "2d", 0, 0.5, 0.75], ["N", "8g", 0.1591, 0.2599, 0.6295]], "relaxed_in": "r²SCAN", "starting_structure": "a calculated one from the Open Quantum Materials Database"}, "ground_state": {"method": "r²SCAN", "program": "our DFT code", "energy_above_hull_meV_per_atom": 16, "magnetic_order": "none"}, "notes_on_the_results": {"notes": ["Charges from +1 to −3 were calculated, in a supercell of 64 atoms whose images lie 10.3 Å apart. There, at one mean-value k-point, away from Γ, VASP relaxed 20 defect structures with PBEsol, and then, with r²SCAN, the best at each charge that the defect held. A relaxation stops, often at its first step in the second functional, once it is predicted to gain under 4 meV more in the first or 8 meV in the second, and that gain is counted. One that runs out of steps may have up to 50 meV left. The size correction (after Kumagai and Oba) uses a static permittivity of 11 to 21 by axis. Of two sites it is on the one that is lowest at a charge of +1, by 0.02 eV in PBEsol. Its other charges were started only there, and on another site its levels may differ.", "VASP then ran HSE06 on six of the defect's structures and on the perfect cell, with the atoms held. Those are the states that were stable in r²SCAN or might become so, with any other spin that lay lowest in PBEsol but that neither of the two could hold, and the hybrid hasn't tested any other charge. The valence-band top is the perfect cell's highest level, moved by r²SCAN's step from its k-point to the true top, and the gap of 5.0 eV is HSE06's by our DFT code.", "As the Fermi level rises through the gap, the defect's charge goes from +1 to −1, then −3. (+1/−1) lies 3.95 eV above the valence-band top and 1.06 eV below the conduction-band bottom. It takes more than one electron at once (negative U), and there the charge 0 lies 0.35 eV higher. (−1/−3) lies 4.31 eV above the valence-band top and 0.70 eV below the conduction-band bottom. It takes more than one electron at once (negative U), and there the charge −2 lies 0.37 eV higher.", "Counting from the valence-band top, the study from r²SCAN's energies, in the same gap, has (+1/−1) at 3.88 eV; (−1/−3) at 4.26 eV.", "At a charge of +1, it has 4 N at 2.46 Å, where Ca had 4 N at 2.40 Å. At a charge of −1, it has 4 N at 2.21 to 2.48 Å, where Ca had 4 N at 2.40 Å. At a charge of −3, it has 4 N at 2.21 to 2.49 Å, where Ca had 4 N at 2.40 Å, and lies 0.3 Å off the site, and 3 N atoms have moved 0.6 to 0.7 Å off their sites.", "In the study in r²SCAN, the last electron at a charge of −3 is bound hardly more deeply, if at all, than one that traps itself in the perfect crystal, which gains 0.82 eV with its self-interaction avoided. So it may belong or pass to the host, and that charge may not be stable. HSE06 often makes so wide a gap too narrow, by a few tenths of an eV or, in the widest, by over 2 eV, so levels may lie further from one edge or both than is given, and one just inside the true gap may be missed.", "The remaining notes are on the crystal's structure and ground state.", "The crystal lies 16 meV per atom above another structure of this formula, one from our own calculations in space group Pc."], "on_the_method": {"known_error": "Twenty donors' levels were 0.13 eV from measured ones on average, but the eight deeper than 0.1 eV were 0.3 off and the worst 1.2."}}, "run_times": {"this_property": ["Our DFT code, r²SCAN single point (8 atoms, 108 k-points): 5 s on 4 vCPUs (AMD EPYC).", "Our DFT code, HSE06 single point with band energies (8 atoms, 4×4×4 k-mesh, bands at 2 k-points): 15 s on 16 vCPUs (AMD EPYC).", "Our DFT code, r²SCAN single point with band energies (8 atoms, 6×6×6 k-mesh, bands at 4 k-points): 7 s on 4 vCPUs (AMD EPYC).", "Our DFT code, r²SCAN DFPT Γ-point phonons, permittivity and Born charges with their ground state (8 atoms, 108 k-points, further k-points of its own for the field's response): 13 s on 16 vCPUs (AMD EPYC).", "pydefect, finite-size charge corrections, 29 runs: 2 to 4 s each on 4 vCPUs, summing to 65 s.", "Its runs, timed or not, include those on the perfect crystal, and the semilocal search for the defect's structures."]}}